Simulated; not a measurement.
{"formula": "Ba2BiSbO6", "space_group": "C2/m", "property": "Mössbauer parameters", "of": {"nucleus": "121Sb"}, "method": {"name": "r²SCAN", "program": "dft", "known_error": "In our tests its isomer shifts missed 16 measured ones by 0.5 mm/s on average, and its quadrupole couplings missed 83 measured ones of various elements, three of them Sb's, by 10% in the median."}, "notes": ["The parameters are for atoms at rest. The coupling is eQVzz, for a tabulated quadrupole moment Q of −543 mb (Stone, IAEA, INDC(NDS)-0833, 2021).", "The isomer shift is against InSb, from the density at the nucleus by a straight line that is fitted to measured shifts. In our tests that line put InSb itself at +0.47 mm/s, and not at zero. How well it ranks similar crystals hasn't been tested.", "Spin–orbit coupling is left out, which can move the gradients at and beside Bi and Sb. In our tests it moved some heavy elements' by next to nothing, and Bi's in Bi₂Se₃ by over half.", "The remaining notes are on the crystal's structure and ground state.", "With spin–orbit coupling a gap in r²SCAN is usually too narrow, so it needn't be nearer the real one than the gap without."], "structure": {"cell": {"a": 10.466, "b": 6.041, "c": 6.094, "beta": 125.32}, "sites": [["Ba", "4i", 0.2489, 0, 0.7459], ["Bi", "2a", 0, 0, 0], ["Sb", "2d", 0, 0.5, 0.5], ["O", "4i", 0.2692, 0, 0.2142], ["O", "8j", 0.0293, 0.2667, 0.2998]], "relaxed_in": "r²SCAN", "starting_structure": "a measured one from the Crystallography Open Database"}, "values": {"sites": {"Sb": {"isomer_shift_mm_per_s": 7.48, "quadrupole_coupling_mm_per_s": 0.11, "Vzz_1e21_V_per_m2": -0.25, "asymmetry": 0.53, "Vzz_axis": "at 37° to its shortest bond (to O)"}}}, "ground_state": {"method": "r²SCAN", "program": "dft", "energy_above_hull_meV_per_atom": 0, "magnetic_order": "none"}, "notes_on_the_results": {"notes": ["By Löwdin's projections, Sb's valence shell holds 0.98 s and 1.80 p electrons, of which the p orbital along the axis of Vzz holds 0.60 electrons, and the two across it 0.60 each on average. These counts move charge from anions to cations, so they compare only between sites with like neighbours, and to about 0.03 electron. So small an imbalance says little about the gradient. In a few test crystals an s electron was worth about −19 mm/s of shift, and a p electron +1.", "The remaining notes are on the crystal's structure and ground state.", "Without spin–orbit coupling, a wide gap in r²SCAN of an oxide of Bi is typically within about 10% of the measured edge of absorption."]}, "run_times": {"this_property": ["r²SCAN single point with electric field gradients (10 atoms, 6×6×6 k-mesh): 11 s on 4 vCPUs (AMD EPYC).", "r²SCAN single point (10 atoms, 6×6×6 k-mesh): 14 s on 4 vCPUs (AMD EPYC).", "Together these used 1.7 vCPU-minutes."]}}